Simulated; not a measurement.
{"title": "Infrared bands before and after a step. Ge₂H₆(g) → GeH₃* + GeH₃*, at the two atoms of one dimer (bare Si and bare Si) on otherwise H-covered Si₀.₂₅Ge₀.₇₅(001)-2×1", "sort": "dissociative adsorption", "process": "epitaxy on Si₀.₂₅Ge₀.₇₅ from the vapour, or its doping, pretreatment or contamination", "equation": "Ge₂H₆(g) → GeH₃* + GeH₃*", "surface": "H-covered Si₀.₂₅Ge₀.₇₅(001)-2×1: rows of dimers, eight to a cell. Each dangling bond bears H, except at the reacting site. The site is the two atoms of one dimer (Si and Si), which are bare. What it costs to uncover a site isn't counted. In the equation, * marks a group on the surface.", "molecules": ["digermane"], "series": [{"series": "dissociative adsorption, as the crystal changes (reaction: Ge₂H₆(g) → GeH₃* + GeH₃*; face: (001)-2×1; cover of the other sites: H; site: the two atoms of one dimer)", "what_changes": "the crystal", "here": "Si₀.₂₅Ge₀.₇₅, at the two atoms of one dimer (bare Si and bare Si)"}, {"series": "dissociative adsorption, as the reaction changes (crystal: Si₀.₂₅Ge₀.₇₅; face: (001)-2×1; cover of the other sites: H; at the two atoms of one dimer (bare Si and bare Si))", "what_changes": "the reaction", "here": "Ge₂H₆(g) → GeH₃* + GeH₃*"}, {"series": "dissociative adsorption, as the strain changes (reaction: Ge₂H₆(g) → GeH₃* + GeH₃*; crystal: Si₀.₂₅Ge₀.₇₅; face: (001)-2×1; cover of the other sites: H; at the two atoms of one dimer (bare Si and bare Si))", "what_changes": "the strain", "here": "none"}], "method": {"structures": "The slab has 7 atomic layers, and was built at the weighted mean of the r²SCAN+rVV10 lattice constants of Si and Ge. Its atoms are in one fixed random arrangement, apart from the site's, and other arrangements would give other values. Its lowest two layers are held, as is the underside's ending of H. The top's reconstruction and cover were chosen, and weren't tested against others. A learned potential (or in a few steps a rule) proposed the step's product, and r²SCAN+rVV10 in our DFT code relaxed it and the surface before the step. Lower forms may exist. The periodic cell is 15.84 by 15.84 Å at 90°, with about 10 Å of vacuum along z. For this record each method relaxed all but the 64 held atoms again, in that same cell, by our quasi-Newton optimiser on VASP's forces, to 0.015 eV/Å unless a doubt says otherwise.", "dft": "Plane-wave PAW DFT in VASP 6.6.1, with a cutoff of 520 eV, the single k-point (0.25, 0.25), Gaussian smearing of 0.02 eV, a dipole correction, and no spin unless a note says so. The slab's Ge has no semicore shells, but for some or all of the atoms that move. A value is r²SCAN+rVV10's unless it names another method.", "vibrations": "Each method's force constants are from central differences of its forces, at ±0.03 Å, or ±0.015 Å for an H on C, N, O, F or another H. Only the atoms whose positions are listed move: the added and the reacting groups, some other groups whose bond to H the step stretches, shortens or turns, and some of the atoms that hold them. The others are held in place, and atoms that a translation of the slab relates share their constants.", "bands": "A band gathers nearby modes with one assignment, and gives their summed intensity and their mean wavenumber, weighted by the intensities of r²SCAN+rVV10's modes. Another method's modes, and those with every moving H replaced by D, are matched by overlap, and left out where that is poor. Modes under 300 cm⁻¹ aren't given, nor the slab's own, nor most that are dark because like groups move out of phase. A band's coupling is the kinetic energy that the held neighbours would have as free masses, as a share of its own. It's stated from 4%, where the band is less sure, and the band is left out from 8%, or from 30% for a ligand's own motion. Some that are given still lie among the slab's own phonons, and would mix with them.", "assignments": "Our code makes the assignments, by each bond's share of the potential energy and the bends' kinetic energies. Shares are rough for bends, and for bonds in a ring or a bridge, so a name with a share under half is unsure too. “On” lists a group's bonded neighbours, and a dash says nothing of a bond's order. Symmetric and antisymmetric compare a bridge's bonds to like atoms, and otherwise the like bonds of the atom that is named first. A force constant is the Cartesian one between the bond's two atoms, along the bond, and not a valence one.", "intensities": "An intensity is the usual double-harmonic one, per mole of cells, for only the named directions of the field. The normal one is from the slope of the whole cell's dipole, so it includes the slab's screening, and is that for a field in the vacuum. That slope is found from the forces in fields of ±0.1 V/Å. The in-plane one sums both directions, from PBEsol's Born charges by perturbation theory, with no dipole correction. These are rough on so few k-points, and what their sum misses zero by is taken off the slab's own heavy atoms. ", "anharmonicity": "“With anharmonicity” is an estimate for stretches of H, which takes each bond as a Morse oscillator whose exponent is from DFT's forces at ±0.06 Å, with one exponent for all of a carbon's H. It's rough for hydrogen-bonded groups."}, "known_errors": ["Against 31 measured bands of groups on semiconductors, r²SCAN+rVV10's wavenumbers (with anharmonicity for stretches of H, and otherwise harmonic) are a median 0.6% off, or 12 cm⁻¹, with 12 too high. 30 are within 6%, and the worst is 7% off. Of 23 differences of 20 cm⁻¹ or more between like bands, 23 have the right sign, and their median error is 30%. That passed our marks, which were a median of 2.5%, nine in ten within 6%, four signs in five, and differences to 50%.", "Intensities weren't checked on surfaces. In 21 measured bands of 8 small gases, r²SCAN+rVV10's are a median 18% off, and lie between 0.7 and 1.6 times the measured ones, which are themselves unsure by 10 to 20%.", "On 10 structures, letting one more shell of atoms move moved the bands above 1200 cm⁻¹ by a median of under 0.1% (at most 0.9%), and moved or split the lower ones by a median 0.7% (at most 7.4%). The former's intensities of over 10 km/mol changed by a median of under 1% (at most 87%).", "On 10 structures, a cutoff of 800 eV with finer grids (or on a metal a finer k-mesh and semicore shells) moved the bands above 1200 cm⁻¹ by a median 0.4% (at most 0.9%), and moved or split the lower ones by a median 0.2% (at most 2.1%). The former's intensities of over 10 km/mol changed by a median 3% (at most 25%).", "Wavenumbers are unscaled, and are for this one structure at rest, with its periodic images moving in phase. Overtones, Fermi resonances, line widths, temperature, other conformers and sites, and coupling to groups that are held are all left out."], "after_the_step": {"moving_atoms": "Ge₂Si₂H₆", "modes_given": "18 of 30", "bands": [{"assignment": "antisymmetric Ge–H stretch of GeH₃ on Si", "at": "Ge159 Ge160", "modes": 4, "harmonic_per_cm": {"r²SCAN+rVV10": 2137, "rev-vdW-DF2": 2062, "PBEsol": 2079}, "range_per_cm": [2133, 2140], "with_anharmonicity_per_cm": 2060, "harmonic_with_D_per_cm": 1524, "bond_Å": {"r²SCAN+rVV10": 1.53, "rev-vdW-DF2": 1.542, "PBEsol": 1.538}, "force_constant_eV_per_Å2": 15.6}, {"assignment": "symmetric Ge–H stretch of GeH₃ on Si", "at": "Ge159 Ge160", "modes": 2, "harmonic_per_cm": {"r²SCAN+rVV10": 2117, "rev-vdW-DF2": 2037, "PBEsol": 2055}, "with_anharmonicity_per_cm": 2039, "harmonic_with_D_per_cm": 1500, "bond_Å": {"r²SCAN+rVV10": 1.531, "rev-vdW-DF2": 1.543, "PBEsol": 1.538}, "force_constant_eV_per_Å2": 15.6}, {"assignment": "antisymmetric deformation of GeH₃ on Si", "at": "Ge159 Ge160", "modes": 4, "harmonic_per_cm": {"r²SCAN+rVV10": 878, "rev-vdW-DF2": 847, "PBEsol": 842}, "range_per_cm": [875, 881], "harmonic_with_D_per_cm": 624}, {"assignment": "umbrella of GeH₃ on Si", "at": "Ge159 Ge160", "modes": 2, "harmonic_per_cm": {"r²SCAN+rVV10": 771, "rev-vdW-DF2": 744, "PBEsol": 734}, "range_per_cm": [765, 780], "by_field_per_cm": {"normal": 780, "in_plane": 765}, "harmonic_with_D_per_cm": 553}, {"assignment": "rock of GeH₃ on Si", "at": "Ge159 Ge160", "share_percent": 66, "mixed_with": "motion of the slab's own bonds (30%)", "modes": 4, "harmonic_per_cm": {"r²SCAN+rVV10": 466, "rev-vdW-DF2": 449, "PBEsol": 448}, "range_per_cm": [463, 487], "harmonic_with_D_per_cm": 378, "normal_intensity_km_per_mol": {"r²SCAN+rVV10": 0.6, "rev-vdW-DF2": 0.8, "PBEsol": 0.6}}, {"assignment": "Si–Ge stretch of GeH₃ on Si", "at": "Ge159 Ge160", "share_percent": 57, "mixed_with": "motion of the slab's own bonds (40%)", "modes": 2, "harmonic_per_cm": {"r²SCAN+rVV10": 414, "rev-vdW-DF2": 398, "PBEsol": 402}, "normal_intensity_km_per_mol": {"r²SCAN+rVV10": 0.0, "rev-vdW-DF2": 0.0, "PBEsol": 0.0}, "bond_Å": {"r²SCAN+rVV10": 2.372, "rev-vdW-DF2": 2.388, "PBEsol": 2.374}, "force_constant_eV_per_Å2": 8.6}], "agreement": "rev-vdW-DF2's wavenumbers lie a mean 3.6% below r²SCAN+rVV10's, and it agrees on the order of 3 of 3 pairs of bands 20 to 200 cm⁻¹ apart. PBEsol's wavenumbers lie a mean 3.6% below r²SCAN+rVV10's, and it agrees on the order of 3 of 3 pairs of bands 20 to 200 cm⁻¹ apart.", "positions_Å": "Si11 8.73 7.96 14.03; Si12 11.13 7.95 14.02; Ge159 7.86 8.04 16.23; Ge160 12.00 7.98 16.23; H161 13.53 7.90 16.19; H162 11.60 9.26 16.96; H163 11.47 6.79 17.03; H164 6.33 8.18 16.18; H165 8.20 6.76 17.00; H166 8.42 9.23 17.01"}, "difference_spectrum": {"about": "r²SCAN+rVV10's harmonic spectrum of the moving groups alone, after the step less before, for a field along the normal, with Gaussian lines 20 cm⁻¹ wide at half height. These are its largest peaks above 950 cm⁻¹ that come from the bands given, each as the km/mol of one line of the same height. A band that only shifts makes a loss beside a gain, though one of the two can be too low or too weak to be listed. Gases aren't included. Nor are any groups that were held, whose intensities can change by as much or more, as an adsorbate screens or turns them.", "peaks": [{"per_cm": 2119, "mostly": "symmetric Ge–H stretch of GeH₃ on Si"}]}, "notes": ["No bands were calculated before the step, where the reacting site has only bare atoms."], "run_times": ["r²SCAN+rVV10 relaxation in VASP, after a rough warm-up in PBEsol (166 atoms): 1,877 s on 32 vCPUs (AMD EPYC).", "r²SCAN+rVV10 force constants and dipole derivatives by finite differences in VASP, after a rough warm-up in PBEsol, 3 runs (166 atoms): 6,035 to 12,224 s each on 32 vCPUs (AMD EPYC, Intel Xeon).", "r²SCAN+rVV10 forces in two fields along the normal in VASP, after a rough warm-up in PBEsol (166 atoms): 1,397 s on 32 vCPUs (AMD EPYC).", "rev-vdW-DF2 relaxation in VASP, after a rough warm-up in PBEsol (166 atoms): 2,219 s on 16 vCPUs (AMD EPYC).", "rev-vdW-DF2 force constants and dipole derivatives by finite differences in VASP, after a rough warm-up in PBEsol, 2 runs (166 atoms): 12,355 to 12,663 s each on 16 vCPUs (AMD EPYC).", "rev-vdW-DF2 forces in two fields along the normal in VASP, after a rough warm-up in PBEsol (166 atoms): 1,342 s on 16 vCPUs (AMD EPYC).", "PBEsol relaxation in VASP, after a rough warm-up in PBEsol (166 atoms): 1,144 s on 16 vCPUs (AMD EPYC).", "PBEsol force constants and dipole derivatives by finite differences in VASP, after a rough warm-up in PBEsol, 2 runs (166 atoms): 7,169 to 8,632 s each on 16 vCPUs (AMD EPYC).", "PBEsol Born charges by perturbation theory in VASP, after a rough warm-up in PBEsol (166 atoms): 4,813 s on 16 vCPUs (AMD EPYC).", "PBEsol forces in two fields along the normal in VASP, after a rough warm-up in PBEsol (166 atoms): 892 s on 16 vCPUs (AMD EPYC)."]}